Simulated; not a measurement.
{"formula": "TmFeO3", "space_group": "Pnma", "property": "the electronic and static permittivities, Born charges and optical vibrations at Γ", "method": {"name": "the dielectric response, starting from the crystal as relaxed in revPBE", "program": "our DFT code", "run_in": "revPBE", "as_run": ["Our DFT code calculated the response to a field and the vibrations at Γ by perturbation theory in revPBE, for the relaxed crystal, in its magnetic order."], "by_quantity": ["birefringence: revPBE, of the electrons alone, at long wavelengths; in size", "refractive index: revPBE, of the electrons alone, at long wavelengths"], "in_general": "Perturbation theory gives the electronic permittivity and, except in most magnets, the Born charges. Where it can't take the ground state's functional, another stands in. Harmonic vibrations give the ions' part. Against measurements, r²SCAN's electronic permittivity was typically 5% off (HSE06's 2%), at worst 31% high or 66% low, and the top frequency 3%. Across 120 crystals, r²SCAN's static permittivity was typically 4% off below 20, and 21% above. Our DFT code gives the electrons' response and force constants. A repeat uses VASP. Our own scripts take slopes where runs give only forces or Berry phases, impose symmetry and sum rules, find the modes, and apply Gonze and Lee's formulas.", "caveats": ["In our tests r²SCAN's ε∞ was 7% above measurement in GaAs, but 29% in Cu₂O, whose band edge has d states.", "Our PAW files hold the 4f electrons of Tm in the core, as those of a trivalent ion, so its 4f moments and levels are left out unless a method treats that shell by name."]}, "notes": ["Our DFT code calculated the response to a field and the vibrations at Γ by perturbation theory in revPBE, for the relaxed crystal, in its magnetic order."], "caution": "Some of these results are doubtful; see the notes after them.", "structure": {"cell": {"a": 5.634, "b": 7.69, "c": 5.257}, "sites": [["Tm", "4c", 0.0739, 0.25, 0.4769], ["Fe", "4a", 0, 0, 0], ["O", "4c", 0.4528, 0.25, 0.624], ["O", "8d", 0.1923, 0.5633, 0.6922]], "relaxed_in": "revPBE", "starting_structure": "a measured one from the Crystallography Open Database"}, "values": {"electronic_permittivity": 10.54, "static_permittivity": 54.3, "refractive_index": 3.246, "birefringence": 0.192, "lowest_optical_vibration_at_Γ_in_cm⁻¹": 57, "highest_vibration_at_Γ_without_the_longitudinal_shift_in_cm⁻¹": 540, "highest_vibration_at_Γ_with_the_longitudinal_shift_in_cm⁻¹": 555}, "notes_on_the_results": {"notes": ["Electronic permittivity ε∞, with the ions held: 11.36 along a, 10.16 along b and 10.10 along c, with a mean of 10.54. Well below the gap and above the vibrations, the mean gives a refractive index of 3.246, and the birefringence is 0.192. In revPBE, whose gaps are usually too narrow, the least direct gap is only 0.69 eV, so the index and the figures that follow from it may be too large. In our tests r²SCAN's ε∞ was 7% above measurement in GaAs, but 29% in Cu₂O, whose band edge has d states.", "Born charges in e, as means over directions: Tm +3.82 (principal values +3.54, +3.68 and +4.25), Fe +4.89, O1 −2.90 (principal values −3.69, −2.94 and −2.06), O2 −2.91 (principal values −3.96, −2.51 and −2.25).", "Static permittivity, with the ions free and the cell held: 51.0 along a, 66.2 along b and 45.5 along c, with a mean of 54.3. Of the 43.7 that the ions add to the mean, 10.9 comes from the vibration at 117 cm⁻¹ (kinetic energy 73% O and 22% Tm), 6.73 from that at 197 cm⁻¹ (67% O, 22% Fe and 11% Tm) and 6.03 from that at 193 cm⁻¹ (65% Fe and 30% O). The lowest vibration that adds 0.1 or more is at 90 cm⁻¹ (76% Tm and 22% Fe), and adds 0.70. The polar vibrations' mean frequency, weighted by what each adds and taken over inverse squares, is 162 cm⁻¹.", "Optical vibrations at Γ, without the longitudinal shift, run from 57 to 540 cm⁻¹, and number 57. The lowest one's kinetic energy is 75% Tm and 16% O, and the highest one's 100% O. With the field that a long polar wave brings, the highest frequency in any direction is 555 cm⁻¹, and that vibration's kinetic energy is 88% O and 11% Fe."], "on_the_method": {"caveats": ["In revPBE, whose gaps are usually too narrow, the least direct gap is only 0.69 eV, so the index and the figures that follow from it may be too large."]}}, "run_times": {"this_calculation": ["Our DFT code, revPBE DFPT Γ-point phonons, permittivity and Born charges with their ground state (20 atoms, 180 k-points, 720-point k-mesh for the field's response in a reduced basis, spin-polarised): 36 min on 16 vCPUs (AMD EPYC)."]}}